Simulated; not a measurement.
{"formula": "Na2Ba2UO2S4", "space_group": "P-1", "property": "point defect", "of": {"defect": "Mg on Na's site"}, "method": {"name": "r²SCAN supercell at one k-point, searched from several starting structures in PBEsol, corrected for its size, and set against HSE06's band edges", "program": "VASP 6.6.1, with our DFT code for the band edges and the permittivity, and pydefect 0.10.1 for the correction"}, "notes": ["Charges from +1 to −1 were calculated, in a supercell of 55 atoms whose images lie 10.6 Å apart. There, at one mean-value k-point, away from Γ, VASP relaxed ten defect structures with PBEsol, and then, with r²SCAN, the best at each charge that the defect held. A relaxation stops, often at its first step in the second functional, once it is predicted to gain under 4 meV more in the first or 8 meV in the second, and that gain is counted. One that runs out of steps may have up to 50 meV left. The size correction (after Kumagai and Oba) uses a static permittivity of 10.6 to 15.3 by axis.", "The remaining notes are on the crystal's structure and ground state.", "The gap in r²SCAN is typically 20 to 30% too narrow, by our tests."], "caution": "Some of these results are doubtful; see the notes after them.", "structure": {"cell": {"a": 6.394, "b": 6.744, "c": 6.793, "alpha": 81.21, "beta": 67.13, "gamma": 72.77}, "sites": [["Na", "2i", 0.1291, 0.4063, 0.2104], ["Ba", "2i", 0.4187, 0.8095, 0.3247], ["U", "1a", 0, 0, 0], ["O", "2i", 0.2353, 0.0845, 0.0445], ["S", "2i", 0.1016, 0.1988, 0.6177], ["S", "2i", 0.319, 0.6576, 0.8196]], "relaxed_in": "r²SCAN", "starting_structure": "a measured one from the Crystallography Open Database"}, "values": {"host_band_gap_eV": 2.56, "stable_charges": [1, 0], "further_charges_may_be_stable": true, "transition_levels": [{"charges": "+1/0", "above_valence_band_eV": 1.71, "below_conduction_band_eV": 0.85, "kind": "electron localised at the defect"}], "formation_energy_with_fermi_level_at_valence_band_top_eV": {"+1": -0.62, "0": 1.09}, "formation_energy_with_fermi_level_in_mid_gap_eV": 0.66, "growth_for_these_energies": {"favours_the_defect": "most", "chemical_potentials_from_elements_at_0_K_eV": {"Mg": -3.31, "Na": -1.97}, "in_equilibrium_with": ["solid NaUO₃ from the Materials Project", "solid NaBa₃US₆ (structure by analogy)", "solid MgO from the Materials Project"]}, "unpaired_electrons": {"+1": 0, "0": 1}, "capture_of_a_carrier": {"charge_before": 0, "captures": "hole", "zero_phonon_line_eV": 1.71, "relaxation_energy_eV": 0.47, "mean_phonon_energy_meV": 49, "huang_rhys_factor": 9.7, "classical_barrier_to_nonradiative_capture_eV": 0.81, "emission_peak_if_radiative_eV": 1.24, "emission_width_at_300_K_eV": 0.42}}, "ground_state": {"method": "r²SCAN", "program": "our DFT code", "energy_above_hull_meV_per_atom": 0, "magnetic_order": "none"}, "notes_on_the_results": {"notes": ["Aligned by the mean electrostatic potential, HSE06's valence-band top lies 0.34 eV below r²SCAN's, and its conduction-band bottom 0.79 eV above r²SCAN's, whose gap is 1.42 eV with the supercell's settings. These values leave out spin–orbit coupling, which narrows the ground state's gap by 0.07 eV. Unless it is said below, a deep level stays put while those edges move, so its depth changes by that edge's shift.", "At the level (+1/0) the electron is localised on a single U (one with 2 O and 4 S neighbours). Its energy is taken from the orbital that it fills, in the distorted cell with that orbital empty, since r²SCAN would spread it out, and moves with the conduction-band bottom from r²SCAN to HSE06. It isn't known whether the defect can turn negative, since no starting structure put a second electron into the first one's distortion.", "At a charge of +1, it has 1 O at 2.13 Å and 4 S at 2.61 to 2.79 Å, where Na had 1 O at 2.39 Å and 4 S at 2.81 to 3.11 Å. At a charge of 0 the defect has the localised electron. 100% of its orbital is on one U. The U's 2 bonds to O, of 1.91 to 1.95 Å, lengthen by 0.04 Å, and its 4 bonds to S, of 2.64 to 2.68 Å, lengthen by between 0.05 and 0.08 Å.", "At a charge of 0 the defect can capture a hole from the valence-band top, which frees 1.71 eV. The atoms then move, by 1.9 amu^½ Å in mass-weighted distance, and give 0.47 eV to phonons, so the emission peaks at 1.24 eV. Of that relaxation, 0.23 eV is the correction for the cell's size, mostly for the ions' polarisation beyond it. The motion and its forces are only those within the cell. By the forces that set off that motion, the phonons' mean energy is 49 meV, and so the Huang–Rhys factor is 9.7. That makes the band 0.36 eV wide at half its height in the cold, and 0.42 eV at 300 K. The two states' parabolas cross 0.81 eV up, which is the classical barrier to capture without light. Any error in HSE06's gap passes into these energies. Stiff modes rule the phonons' mean energy, so the Huang–Rhys factor is a lower bound. The hole is taken from its band's edge, though by this method it first traps itself in this crystal, by 0.33 eV, which would lower the zero-phonon line by as much. In our tests in GaN, this method's emission peaks were 0.15 to 0.9 eV too low.", "Much of the conduction-band bottom lies on U, whose 5f levels r²SCAN misplaces, so the defect's levels are less sure than usual. At a charge of −1 the extra electrons spread widely from each of the search's usual starting structures that settled in PBEsol, whose conduction band lies too low. A DX centre isn't ruled out.", "By this method an electron also traps itself in the perfect crystal, by 0.49 eV, so no more than the rest of its depth binds it to the defect.", "O₂ is taken as no richer than at 1000 K and 1 bar, and all else is at 0 K. With the Fermi level less than 0.62 eV above the valence-band top its energy is below zero, so it would form until it had pushed the Fermi level back.", "Only the nearest neighbours are listed, so longer bonds may be left out. HSE06 often makes so wide a gap too narrow, by a few tenths of an eV or, in the widest, by over 2 eV, so levels may lie further from one edge or both than is given, and one just inside the true gap may be missed. The edges' error also passes into the formation energies of charged states, and of those with a shallow or localised carrier."], "on_the_method": {"known_error": "Twenty donors' levels were 0.15 eV from measured ones on average, but the seven deeper than 0.1 eV were 0.4 off and the worst 1.4; formation energies were 0.5 eV off for Schottky and Frenkel pairs, nearly all in halides, and a like calculation of neutral oxygen vacancies was 0.8 eV off."}}, "run_times": {"this_property": ["Our DFT code, r²SCAN single point (11 atoms, 36 k-points): 7 s on 4 vCPUs (AMD EPYC).", "Our DFT code, HSE06 single point with band energies (11 atoms, 75 k-points, bands at 4 k-points): 3.0 min on 32 vCPUs (AMD EPYC).", "Our DFT code, r²SCAN single point with band energies (11 atoms, 80 k-points, bands at 4 k-points): 20 s on 4 vCPUs (AMD EPYC).", "Our DFT code, r²SCAN DFPT Γ-point phonons, permittivity and Born charges with their ground state (11 atoms, 120 k-points, 288-point k-mesh for the field's response in a reduced basis, 8×8×8 k-mesh for the sum of the electric susceptibility): 7.3 min on 16 vCPUs (AMD EPYC).", "pydefect, finite-size charge corrections, 17 runs: 2 s each on 4 vCPUs, summing to 34 s.", "Its runs, timed or not, include those on the perfect crystal, and any on an element, but not those behind its hull of competing phases."]}}